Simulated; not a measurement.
{"formula": "TlAg2AlF6", "space_group": "R-3", "property": "electric field gradients and quadrupole couplings", "method": {"name": "r²SCAN", "program": "dft", "known_error": "In our tests on 74 crystals, 83 quadrupole couplings of various elements lay typically 10% from the measured ones, and within 25% four times in five, though small ones can be far off."}, "notes": ["The gradients are for atoms at rest. Vzz is the tensor's principal value of largest size. A coupling is the size of eQVzz/h, for the isotope's tabulated quadrupole moment Q (Stone, IAEA, INDC(NDS)-0833, 2021).", "Spin–orbit coupling is left out, which can move the gradients at and beside Tl. In our tests it moved some heavy elements' by next to nothing, and Bi's in Bi₂Se₃ by over half.", "We haven't compared a gradient at Tl with measurement, so the known error doesn't cover it.", "The remaining notes are on the crystal's structure and ground state.", "r²SCAN puts Cu's and Ag's filled d levels too high, so such a compound's gap is typically 1 to 2 eV too narrow, and can close.", "With spin–orbit coupling a gap in r²SCAN is usually too narrow, so it needn't be nearer the real one than the gap without."], "structure": {"cell": {"a": 6.129, "c": 13.572}, "sites": [["Tl", "3a", 0, 0, 0], ["Ag", "6c", 0, 0, 0.2551], ["Al", "3b", 0, 0, 0.5], ["F", "18f", 0.0113, 0.247, 0.423]], "relaxed_in": "r²SCAN", "starting_structure": "a calculated one from the Alexandria database"}, "values": {"sites": {"Tl": {"Vzz_1e21_V_per_m2": 4.79, "asymmetry": 0.0}, "Ag": {"Vzz_1e21_V_per_m2": 7.65, "asymmetry": 0.0}, "Al": {"Vzz_1e21_V_per_m2": 0.075, "asymmetry": 0.0, "Vzz_axis": "along c", "isotope": "27Al", "quadrupole_coupling_size_MHz": 0.266, "highest_NQR_line_MHz": 0.08}, "F": {"Vzz_1e21_V_per_m2": 6.19, "asymmetry": 0.43}}}, "ground_state": {"method": "r²SCAN", "program": "dft", "energy_above_hull_meV_per_atom": 27, "magnetic_order": "none"}, "notes_on_the_results": {"notes": ["By Löwdin's projections, Al's p orbital along the axis of Vzz holds 0.39 electrons, and the two across it 0.38 each on average. These counts move charge from anions to cations, so they compare only between sites with like neighbours, and to about 0.03 electron. In our tests an imbalance of under 0.2 electron followed the gradient poorly."]}, "run_times": {"this_property": ["r²SCAN single point with electric field gradients (10 atoms, 7×7×7 k-mesh): 11 s on 4 vCPUs (Intel Xeon).", "r²SCAN single point (10 atoms, 7×7×7 k-mesh): 14 s on 4 vCPUs (Intel Xeon).", "Together these used 1.7 vCPU-minutes."]}}